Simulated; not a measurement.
{"formula": "Li2Hg2In", "space_group": "P4/mbm", "property": "orbital make-up of the electronic states", "method": {"name": "r²SCAN, with Löwdin's projections of the states", "program": "our DFT code", "known_error": "In our tests on 61 crystals, our DFT code and VASP agreed within 0.05 eV on a centre and 1 point on a share nine times in ten, but another choice of orbitals often changes a share by 10 to 60% of itself, and typically moves a centre by 0.1 eV, or by 0.3 for an early metal's d and 0.7 for a metal's p."}, "notes": ["Our DFT code projects the states on free atoms' orbitals, made orthogonal by Löwdin's method, and our own script averages over energy, so counts and shares are approximate.", "A shell's centre is the mean energy of the middle 80% of its filled states, over all its element's atoms, and its marks are the means around their 10% and 90% points. Its count includes its share of the bonds, so a formally empty shell has one too.", "Energies are from the Fermi level, and states are counted down to −17 eV. A shell may have gaps between its marks, so its centre is a mean and needn't be a level. Weight in a distant band can pull a mark far out, and the centre too.", "Densities of states are of both spins, and are converged to about 5%, except beside narrow peaks and in dips. Those at the Fermi level are averaged over about 0.1 eV, so beside a steep edge they take in its tail.", "These states are calculated without spin–orbit coupling, which would split Hg 5d and In 5p."], "caution": "Some of these results are doubtful; see the notes after them.", "values": {"filled_shells": {"Hg 5d": {"electrons_per_atom": 9.9, "centre_eV": -7.79, "lower_mark_eV": -8.3, "upper_mark_eV": -7.2}, "In 5s": {"electrons_per_atom": 1.5, "centre_eV": -5.15, "lower_mark_eV": -8.4, "upper_mark_eV": -1.6}, "In 5p": {"electrons_per_atom": 2.7, "centre_eV": -2.65, "lower_mark_eV": -6.9, "upper_mark_eV": -0.5}}, "states_at_the_fermi_level_per_eV_per_atom": 0.32, "mean_states_per_eV_per_atom_in_ranges_from_the_fermi_level": {"−1.5 to 0 eV": 0.31, "−0.3 to 0 eV": 0.33, "0 to 0.3 eV": 0.29, "0 to 1.5 eV": 0.29}, "shares_at_the_fermi_level_percent": {"In 5p": 32, "In 5s": 6, "Hg 5d": 2, "the rest": 60}, "states_at_the_fermi_level_per_eV_per_atom_of_its_element": {"Hg 5d": 0.012, "In 5s": 0.1, "In 5p": 0.51}}, "structure": {"cell": {"a": 7.77, "c": 3.311}, "sites": [["Li", "4g", 0.1635, 0.6635, 0], ["Hg", "4h", 0.3655, 0.8655, 0.5], ["In", "2b", 0, 0, 0.5]], "relaxed_in": "r²SCAN", "starting_structure": "a calculated one from the Alexandria database"}, "ground_state": {"method": "r²SCAN", "program": "our DFT code", "energy_above_hull_meV_per_atom": 9, "magnetic_order": "none"}, "notes_on_the_results": {"notes": ["Within 1.5 eV of the Fermi level the density of states, per eV and atom and averaged over about 0.1 eV, is highest (0.35) at the upper end of that range. Within 1.5 eV of the Fermi level it is lowest (0.26) at the lower end of that range.", "The rest of the states lies in shells that aren't named, such as most elements' outer s, or in no orbital, as between the atoms. At the Fermi level it is so large that the named shells are a poor description. Most metals' empty p shells aren't projected on, so their neighbours' counts and shares take in part of that weight."]}, "run_times": {"this_property": ["Our DFT code, r²SCAN single point with density of states (10 atoms, 275 k-points, 1,620-point k-mesh for the density of states): 31 s on 16 vCPUs (Intel Xeon)."]}}